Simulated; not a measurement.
{"formula": "HfTi5C4", "space_group": "C2/m", "property": "optical response and colour of a metal", "method": {"name": "r²SCAN", "program": "dft", "known_error": "In our tests on 21 metals, its reflectance near 633 nm missed the measured one by 4 percentage points in the median, but by 19 to 28 in copper, TiN and AuAl₂, and in an earlier test by 38 in VN."}, "notes": ["The spectrum is that of independent particles, without local fields or spin–orbit coupling. The free electrons' damping isn't calculated, but taken as 0.1 eV. The transitions between bands are smeared by 0.1 eV, and their lifetimes, which would smooth peaks and dips, are left out.", "A reflectance is a flat surface's at normal incidence, and the colour is that of its mirror reflection in daylight. They and ε are means over polarisations. The film is free-standing and has that mean ε, and the sunlight is AM1.5G. The sphere is far smaller than the wavelength, and a value for a range is a mean over photon energy.", "The lowest plasmon is taken as the first energy at which ε₁ rises through zero with an ε₂ under 2, or under 5 if that zero is sharp. The strongest peak of energy loss can lie far higher. Over 8 eV ε₁ often grazes zero, so the plasmon can be many eV wide, and another zero could have counted. Its energy hasn't been tested against measurement."], "values": {"unscreened_plasma_energy_of_free_electrons_eV": 2.22, "least_unscreened_plasma_energy_over_polarisations_eV": 1.77, "polarisation_of_plasmon_and_onset": "in the direction in which the crystal conducts best", "lowest_plasmon_eV": 21.13, "interband_onset_eV": null, "reflectance_percent": {"450 nm": 43, "550 nm": 44, "633 nm": 45, "650 nm": 45}, "permittivity_at_633_nm": {"ε1": 3.3, "ε2": 14}, "interband_ε2": {"0.5 eV": 55, "0.75 eV": 39, "1 eV": 31, "1.25 eV": 27, "1.5 eV": 22, "2 eV": 14, "3 eV": 12, "5 eV": 11}, "colour_CIELAB": {"L*": 72, "a*": -1, "b*": 2, "C*": 2}, "sunlight_absorbed_by_an_opaque_piece_percent": 49, "daylight_through_a_10_nm_film_percent": 31, "width_of_hyperbolic_range_eV": 0.0, "absorption_of_a_small_sphere_in_water_um2_per_um3": {"400 to 700 nm": 15, "700 to 1350 nm": 6.1}, "mean_interband_ε2_from_800_to_2500_nm": 34}, "structure": {"cell": {"a": 13.464, "b": 3.132, "c": 6.217, "beta": 104.72}, "sites": [["Hf", "2a", 0, 0, 0], ["Ti", "2c", 0, 0, 0.5], ["Ti", "4i", 0.334, 0, 0.1443], ["Ti", "4i", 0.3346, 0, 0.6784], ["C", "4i", 0.1738, 0, 0.098], ["C", "4i", 0.4971, 0, 0.7349]], "relaxed_in": "r²SCAN", "starting_structure": "a calculated one from the Alexandria database"}, "ground_state": {"method": "r²SCAN", "program": "dft", "energy_above_hull_meV_per_atom": 94, "magnetic_order": "none"}, "notes_on_the_results": {"notes": ["The free electrons' plasma energy is 2.22 eV (2.8 along b, 1.9 at 26° from c and 1.8 at 41° from a). The plasmon is given for light polarised in the direction in which the crystal conducts best. That polarisation's ε₁ first rises through zero at 0.93 eV, but with an ε₂ of 29 that is too damped to count as a plasmon. The lowest zero that is sharp, or has little loss, is the plasmon at 21.13 eV.", "For light polarised in the direction in which the crystal conducts best, the ε₂ of the transitions between bands is already over 1 at 0.3 eV, the lowest energy that is looked at, so no onset is given. A clear window, in which it stays under 1 just above the plasmon, is looked for only where the plasmon lies under 5 eV.", "At 633 nm, by axis, ε is −0.28 + 17i at 27° from a, 4.6 + 13i at 13° from c and 5.7 + 13i along b. Depending on the polarisation, the reflectance runs from 41 to 52%, a contrast of 11 points.", "The absorption of a small sphere of it in water has no strong, clear peak between 0.5 and 5 eV, but rises to 41 μm² per μm³ by 5 eV. The sphere's plasmon needs ε₁ near −3.5 and a small ε₂.", "From 1.33 eV to 2.04 eV, ε₁ is negative for one polarisation and positive for another, and that is the widest of several such stretches. But to count as hyperbolic it has to be larger in size than ε₂ in both, and no such range is 0.05 eV wide. Within that stretch it comes nearest at 1.48 eV, where ε is −2.5 + 19i along b and 4.0 + 27i nearly perpendicular to the bc plane."]}, "run_times": {"this_property": ["r²SCAN single point with independent-particle optics (10 atoms, 525 k-points, 71 empty bands): 9.0 min on 16 vCPUs (AMD EPYC)."]}}